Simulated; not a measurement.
{"formula": "CuAu2", "space_group": "I4/mmm", "property": "electric field gradients and quadrupole couplings", "method": {"name": "r²SCAN", "program": "dft", "known_error": "These runs use's own PAW data, which differ from the ground state's."}, "notes": ["The gradients are for atoms at rest. Vzz is the tensor's principal value of largest size. A coupling is the size of eQVzz/h, for the isotope's tabulated quadrupole moment Q (Stone, IAEA, INDC(NDS)-0833, 2021).", "Spin–orbit coupling is left out, which can move the gradients at and beside Au. In our tests it moved some heavy elements' by next to nothing, and Bi's in Bi₂Se₃ by over half."], "caution": "Some of these results are doubtful; see the notes after them.", "structure": {"cell": {"a": 2.853, "c": 11.478}, "sites": [["Cu", "2a", 0, 0, 0], ["Au", "4e", 0, 0, 0.3457]], "relaxed_in": "r²SCAN", "starting_structure": "a calculated one from the Alexandria database"}, "values": {"sites": {"Cu": {"Vzz_1e21_V_per_m2": -0.7, "asymmetry": 0.0, "isotope": "63Cu", "quadrupole_coupling_size_MHz": 3.75, "highest_NQR_line_MHz": 1.87}, "Au": {"Vzz_1e21_V_per_m2": 4.22, "asymmetry": 0.0, "Vzz_axis": "along c", "isotope": "197Au", "quadrupole_coupling_size_MHz": 55.8, "highest_NQR_line_MHz": 27.9}}}, "ground_state": {"method": "r²SCAN", "program": "dft", "energy_above_hull_meV_per_atom": 0, "magnetic_order": "none"}, "notes_on_the_results": {"notes": ["By Löwdin's projections in the DFT code, Au's d orbitals hold 9.77 electrons, and dxy + dx²−y² − (dxz + dyz)/2 − dz² is −0.01, with z along the axis of Vzz. These counts move charge from anions to cations, so they compare only between sites with like neighbours, and to about 0.03 electron. A positive imbalance makes Vzz more positive, but uneven p orbitals, which aren't counted, often outweigh it.", "The gradient at Au is less sure than the known error says. Those of linear gold(I) were 11 to 38% too small, and those of square-planar gold(III) up to 1.9 mm/s off, most of all where the measured one is near zero.", "At Cu, a coarser mesh of k-points may change the gradient by up to a quarter, or by 0.04 × 10²¹ V/m² where it is small.", "The remaining notes are on the crystal's structure and ground state.", "The crystal's relaxation began in space group Immm with 3 atoms in the primitive cell, and ended within 0.03 Å of the higher symmetry of space group I4/mmm."]}, "run_times": {"this_property": ["r²SCAN single point with electric field gradients (3 atoms, 21,952 k-points): 30 s on 4 vCPUs (AMD EPYC).", "r²SCAN single point with electric field gradients on a coarser k-mesh as a check (3 atoms, 8,000 k-points): 26 s on 4 vCPUs (Intel Xeon).", "r²SCAN single point (3 atoms, 4,608 k-points): 22 s on 4 vCPUs (Intel Xeon).", "Together these used 5.2 vCPU-minutes."]}}